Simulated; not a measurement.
{"formula": "W2C", "space_group": "Pbcn", "property": "vacancy", "of": {"defect": "W vacancy", "charge": 0}, "method": {"name": "r²SCAN supercell, relaxed in a fixed cell", "program": "dft", "known_error": "In 25 pure metals the vacancy's energy was 0.3 eV from the measured one on average and up to 1.1 eV off; no alloy or metallic compound was checked, and of magnetic compounds only two oxides, whose O vacancies were 0.3 and 0.9 eV too high."}, "notes": ["It is in a supercell of 48 atoms that repeats every 9.3 Å.", "The values leave out spin–orbit coupling."], "caution": "Some of these results are doubtful; see the notes after them.", "structure": {"cell": {"a": 4.716, "b": 6.079, "c": 5.207}, "sites": [["W", "8d", 0.244, 0.1232, 0.0811], ["C", "4c", 0, 0.3788, 0.25]], "relaxed_in": "r²SCAN", "starting_structure": "a calculated one from the Materials Project"}, "values": {"formation_energy_with_its_atom_put_in_its_element_eV": 1.67, "the_same_with_no_atom_moved_eV": 2.13, "element_as": "bcc W (space group Im-3m)", "change_of_net_moment_muB": 0.0}, "ground_state": {"method": "r²SCAN", "program": "dft", "energy_above_hull_meV_per_atom": 110, "magnetic_order": "none"}, "notes_on_the_results": {"notes": ["Relaxing moves the nearest atoms: 3 C by 0.07 Å inwards on average.", "A learned potential (PET-OMat) gave DFT its first guess, and found no other low minimum by pushing the atoms around this vacancy.", "The crystal lies above a mixture that has elemental W, so W's chemical potential in it may be above the element's, which would raise the energy by as much."]}, "run_times": {"this_property": ["The learned potential PET-OMat, relaxations of a supercell with a vacancy (47 atoms, 1 defect position): 19 s on 16 vCPUs (Intel Xeon).", "r²SCAN relaxation in a fixed cell, 2 runs (3×3×3 k-mesh): 42 s (48 atoms, 4 steps) and 50 s (47 atoms, 5 steps) on 16 vCPUs (AMD EPYC).", "r²SCAN single point, 5 runs: from 15 s (12 atoms, 1,024 k-points) to 3.9 min (47 atoms, 256 k-points) on 16 vCPUs (AMD EPYC), summing to 6.4 min.", "r²SCAN single point (12 atoms, 108 k-points): 8 s on 4 vCPUs (AMD EPYC).", "Together these used 2.2 vCPU-hours.", "Its runs, timed or not, include those on the perfect crystal, but not any shared ones behind its element's energy."]}}